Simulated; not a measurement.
{"fragment": "F", "formula": "F", "covered_by": "Si*, 18 in the cell, or 16.4 a nm²", "face": "Ir(211)", "about": "Part of a network of reactions for the thermal atomic layer deposition of Ir on itself. The slab was cut from the crystal at rev-vdW-DF2's lattice (a = 3.859 Å), and is 8.5 Å thick, with its lowest 50% of atoms held. It has (111) terraces three atoms wide, between (100) steps. In rev-vdW-DF2's tests of this slab with Cl, CO and an adatom, a finer k-mesh than the energies' moved an energy of adsorption by up to 0.008 eV (0.4%), a wider cell (where the site was the same) by 0.009 eV (0.5%), and more held layers by 0.02 eV (1.2%), where the percentages are of those energies' mean size.", "method": "Plane-wave PAW DFT in our DFT code. rev-vdW-DF2 made the structures and vibrations, from starts that learned potentials proposed, and r²SCAN+rVV10, optB88-vdW and RPBE are single points on those structures. optB88-vdW is close kin to rev-vdW-DF2, so their agreement shows little. RPBE has no dispersion, so it binds large fragments too weakly, to the slab and to each other. A star marks what is adsorbed. Energies are electronic, with no zero-point energy unless they say so. PET-MAD ran with D3 dispersion. The slab is Ir72, with its lowest 36 atoms held, in a cell of 1.09 nm² by 25 Å, with a dipole correction. Its k-mesh is 2×2 shifted for structures and 3×3 shifted for energies, which are extrapolated from a Gaussian smearing of 0.2 eV. Each energy had a search for lower electronic states. rev-vdW-DF2's also tested for a magnet, and the other methods have spin only where it found one. In a bond or a structure the slab's atoms are marked (s) and the layer's (l), and z is from the slab's highest atom under the layer alone. Atoms count as bonded within 1.22 times the sum of their covalent radii plus 0.1 Å, and hollows of different stacking aren't told apart. Wavenumbers are with the slab held still, so by the reduced mass the stretch of a bond to one of its atoms is too low, by up to about half where that atom is much the lighter. The layer is held still too, so the stretch of a heavy atom's bond to one of its light atoms can be several times too low. The layer serves as the surface. Its atoms stay near their places in the lowest arrangement found in which all touch the slab, and none of the slab's moves by over about 1.8 Å. Each energy is taken against that layer alone. Whatever the equation names is added to the whole layer. Whether such a layer would form, or last at a process's temperature, isn't tested here.", "the_layer_alone_in_rev-vdW-DF2": {"copies_by_their_bonds": {"Si to 5 Ir": 6, "Si to 3 Ir": 5, "Si to 2 Ir": 4, "Si to 1 Ir": 3}, "contacts_of_bonding_length_between_copies": {"Si–Si": 30}}, "known_errors": ["Against 9 binding energies of H, O and small molecules on Ru, Rh and Ir, derived from measurements, the mean absolute error was 0.33 eV (29% of the mean size) in rev-vdW-DF2, 0.49 (43%) in r²SCAN+rVV10, 0.33 (29%) in optB88-vdW and 0.29 (25%) in RPBE. In rev-vdW-DF2, all of them were too strong. RPBE's error is mostly that of NH₃ and two alkanes, which it binds too weakly or not at all. In rev-vdW-DF2, 7 differences between them of over 0.2 eV (0.61 on average) were 25% off, and 100% had the right sign. So rev-vdW-DF2 missed our pass mark (0.2 eV and 25%, with differences under 50% off and 85% right in sign). Trends between faces are barely tested. No measured case had a halogen, a precursor or a large ligand, or was on Mo or a compound.", "That check is of clean faces. Among spectators only two values were checked, water's binding among O on Ru and CO's barrier to burning among O on Rh (with 0.44 of a layer, against the measured 0.5), and the mean absolute error was 0.18 eV (20% of the mean size) in rev-vdW-DF2, 0.33 (37%) in r²SCAN+rVV10, 0.18 (21%) in optB88-vdW and 0.27 (30%) in RPBE. These are too few for a pass.", "A lower arrangement may exist. A fragment that is no step's reactant has seldom had such a start.", "Of 161 random states and tops on covered faces, a search twice as long from another seed found one lower by over 0.1 eV for 29 (18%), by 1.12 eV at most, and only a higher one for 25. It found one for 1 of the 2 that had none.", "In 14 random cases with no spin in the narrower cells, VASP's r²SCAN+rVV10 gave the saddles' heights over their two ends within 0.008 eV of this program's on average (1.0% of their mean size), and 0.04 eV at worst."], "search": "The learned potential PET-MAD relaxed 32 starts. Another learned potential relaxed the lowest again, with more starts. DFT relaxed 3 of the proposed structures.", "reaction": "F(g) → F*", "its_energy_eV": {"covered": {"rev-vdW-DF2": -5.58, "r²SCAN+rVV10": -5.43, "optB88-vdW": -5.61, "RPBE": -5.09, "range": "0.52 eV, 10% of their mean size (0.18 eV without RPBE)", "signs": "agree"}, "clean": {"rev-vdW-DF2": -4.25, "r²SCAN+rVV10": -4.19, "optB88-vdW": -4.22, "RPBE": -3.79}}, "rise_from_the_clean_face_eV": {"rev-vdW-DF2": -1.33, "r²SCAN+rVV10": -1.23, "optB88-vdW": -1.39, "RPBE": -1.31, "range": "0.16 eV, 12% of their mean size (0.16 eV without RPBE)", "signs": "agree"}, "in_rev-vdW-DF2": {"bonded": "F to 1 Si", "bonded_on_the_clean_face": "F to 2 Ir", "bonds_to_the_slab_Å": {"F1–Si(l)": [1.62]}, "bader_charge_e": -0.86, "work_function_eV": {"the_layer_alone": 4.72, "with_it": 4.9}, "structure_Å": "F1 0.00 0.00 3.20; Si(l) -0.59 -0.80 1.92"}, "doubts": ["Some of these results are doubtful; see the notes after them."], "notes_on_the_results": {"doubts": ["F* moves distant atoms of the slab or the layer by up to 0.41 Å, so its energy may include a change of the face itself.", "The layer itself may not last. In rev-vdW-DF2 a structure of it in which a copy rose out of contact with the slab lay 0.56 eV lower, and was set aside."]}, "run_times": ["a search for a fragment's layers with the learned potential PET-MAD (98 atoms): 3,565 s on 16 vCPUs (AMD EPYC).", "anneals by molecular dynamics, and relaxations with a learned potential, and not DFT (90 atoms): 182 s on one shared H100.", "relaxations with a learned potential, and not DFT, 2 runs (90 to 91 atoms): 1 to 5 s each on one shared H100.", "rev-vdW-DF2 relaxation of a slab in our DFT code, 8 runs (90 to 91 atoms): 172 to 815 s each on 16 vCPUs (AMD EPYC, Intel Xeon).", "rev-vdW-DF2 single point on a slab in our DFT code, with a search for lower electronic states, 3 runs (90 to 91 atoms): 31 to 562 s each on 16 vCPUs (AMD EPYC).", "a search for a fragment's poses with the learned potential PET-MAD (91 atoms): 116 s on 16 vCPUs (AMD EPYC).", "r²SCAN+rVV10 single point on a slab in our DFT code, with a search for lower electronic states, 2 runs (90 to 91 atoms): 186 to 448 s each on 16 vCPUs (AMD EPYC).", "optB88-vdW single point on a slab in our DFT code, with a search for lower electronic states, 2 runs (90 to 91 atoms): 62 to 72 s each on 16 vCPUs (AMD EPYC, Intel Xeon).", "RPBE single point on a slab in our DFT code, with a search for lower electronic states, 2 runs (90 to 91 atoms): 51 to 106 s each on 16 vCPUs (AMD EPYC, Intel Xeon).", "rev-vdW-DF2 force constants of an adsorbate by finite differences in our DFT code (91 atoms): 121 s on 16 vCPUs (AMD EPYC)."]}